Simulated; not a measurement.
{"formula": "Ca3Rh2Si4", "space_group": "C2/m", "property": "plasma frequency and Fermi velocity", "method": {"name": "r²SCAN", "program": "The DFT code and BoltzTraP2 26.3.1", "known_error": "In our tests on 28 metals, its plasma frequencies missed the measured ones by 13% in the median and were mostly too high, most of all in the magnets Fe and FeSn, at 1.7 and 2.6 times the measured."}, "notes": ["BoltzTraP2 interpolated the bands from 853 irreducible k-points. The sums over the Fermi surface are at 300 K, without spin–orbit coupling. The plasma frequency is Drude's, unscreened. All electrons are taken to have one mean free path λ, which isn't calculated. Correlations that make electrons heavier are left out."], "structure": {"cell": {"a": 11.163, "b": 4.081, "c": 8.089, "beta": 107.06}, "sites": [["Ca", "2a", 0, 0, 0], ["Ca", "4i", 0.393, 0, 0.3083], ["Rh", "4i", 0.3057, 0, 0.6406], ["Si", "4i", 0.1113, 0, 0.4087], ["Si", "4i", 0.2708, 0, 0.9211]], "relaxed_in": "r²SCAN", "starting_structure": "a calculated one from the Alexandria database"}, "values": {"plasma_frequency_eV": 3.22, "rms_fermi_velocity_1e5_m_per_s": 4.4, "resistivity_times_mean_free_path_1e-16_ohm_m2": 22.4, "lowest_plasma_frequency_eV": 1.82, "highest_plasma_frequency_eV": 4.2, "resistivity_times_mean_free_path_along_best_axis_1e-16_ohm_m2": 13.7, "resistivity_times_mean_free_path_along_worst_axis_1e-16_ohm_m2": 55.9}, "ground_state": {"method": "r²SCAN", "program": "dft", "energy_above_hull_meV_per_atom": 88, "magnetic_order": "none"}, "notes_on_the_results": {"notes": ["The plasma frequency is 4.20 eV along b, 3.18 at 2° from [10−1] and 1.82 at 21° from [101], with a root mean square of 3.22. On their own k-mesh, these sums have 0.40 states per eV and atom at the Fermi level.", "The resistivity times λ is 13.7 × 10⁻¹⁶ Ω m² along b, 23.3 at 4° from [10−1] and 55.9 at 23° from [101], with a harmonic mean of 22.4."]}, "run_times": {"this_property": ["r²SCAN single point with band energies, 5 runs (9 atoms, 240 k-points): from 11 s (bands at 134 k-points) to 31 s (bands at 853 k-points) on 16 vCPUs, summing to 83 s.", "BoltzTraP2, band interpolation and Boltzmann transport, 3 runs (9 atoms, 5 bands): from 3 s (134 irreducible k-points) to 4 s (853 irreducible k-points) on 4 vCPUs (Intel Xeon), summing to 10 s.", "Together these used 23 vCPU-minutes."]}}